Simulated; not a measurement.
{"formula": "SrIn(BF4)F2", "space_group": "P1", "property": "Pockels effect", "method": {"name": "r²SCAN perturbation theory for χ⁽²⁾, the Raman tensors and the Born charges, and r²SCAN+rVV10 finite displacements for the vibrations at Γ, in a clamped cell at 0 K and at low optical frequency", "program": "The DFT code, with our own scripts for combining those by Veithen, Gonze and Ghosez's formula", "known_error": "In our tests on ten bulk crystals with gaps over 1.5 eV in r²SCAN, a main entry was typically 16% from the measured one and 0.6 to 1.3 times it, but three or four times off against films of AlN and GaN, and other entries were rougher."}, "notes": ["r is in Voigt's notation, with x along a and y in the plane of a and b. Symmetry gives the entries that aren't listed, and all change sign in the inverted crystal.", "Each largest value is over all polarisations of the light and directions of the field. The field's sense, which isn't given, is the one that makes r positive, and its parts' signs follow that.", "A field E changes the refractive index n by −n³rE/2.", "The electrons' and the ions' parts are given for the six largest entries only.", "The remaining notes are on the crystal's structure and ground state.", "The gap of a halide in r²SCAN+rVV10 is typically 25 to 35% too narrow, by our tests."], "caution": "The crystal's structure or ground state is in some doubt; see the notes after the results.", "values": {"largest_r_pm_per_V": 5.37, "largest_n3r_pm_per_V": 20.7, "largest_n3r_over_the_permittivity_along_the_field_pm_per_V": 3.0, "of_the_largest_r": {"light_polarised": "at θ = 79° from z and φ = 159° from x", "field": "at θ = 80° from z and φ = 20° from x", "electrons_part_pm_per_V": 1.37, "ions_part_pm_per_V": 4.0, "clamped_permittivity_along_the_field": 7.33, "vibrations_that_give_most": [{"frequency_cm-1": 44, "part_pm_per_V": 3.5, "kinetic_energy": "63% on In and 26% on F"}, {"frequency_cm-1": 84, "part_pm_per_V": 0.77, "kinetic_energy": "51% on F and 38% on In"}]}, "of_the_largest_n3r_over_the_permittivity": {"light_polarised": "at θ = 76° from z and φ = 158° from x", "field": "at θ = 71° from z and φ = −1° from x", "refractive_index": 1.568, "r_pm_per_V": 4.97, "electrons_part_pm_per_V": 1.75, "ions_part_pm_per_V": 3.22, "clamped_permittivity_along_the_field": 6.39, "vibrations_that_give_most": [{"frequency_cm-1": 44, "part_pm_per_V": 2.52, "kinetic_energy": "63% on In and 26% on F"}, {"frequency_cm-1": 84, "part_pm_per_V": 0.73, "kinetic_energy": "51% on F and 38% on In"}]}, "r_pm_per_V": {"r11": -4.09, "r12": -1.9, "r61": 1.66, "r23": -1.39, "r31": -0.97, "r13": -0.95, "r51": 0.86, "r22": -0.65, "r41": -0.63, "r32": -0.53, "r62": 0.44, "r33": -0.42, "r43": 0.42, "r52": -0.31, "r21": -0.31, "r42": 0.2, "r53": 0.19, "r63": -0.16}, "electrons_parts_pm_per_V": {"r11": -1.34, "r12": 1.07, "r61": 1.08, "r23": -0.29, "r31": -0.35, "r13": 0.26}, "ions_parts_pm_per_V": {"r11": -2.74, "r12": -2.97, "r61": 0.58, "r23": -1.1, "r31": -0.62, "r13": -1.21}, "refractive_indices_for_light_polarised": {"at θ = 26° from z and φ = −96° from x": 1.52, "at θ = 66° from z and φ = 59° from x": 1.534, "at θ = 80° from z and φ = 153° from x": 1.569}}, "structure": {"cell": {"a": 4.458, "b": 4.981, "c": 7.301, "alpha": 77.49, "beta": 75.35, "gamma": 77.27}, "sites": [["Sr", "1a", 0, 0, 0], ["In", "1a", 0.6088, 0.6736, 0.6306], ["B", "1a", 0.2712, 0.3758, 0.2059], ["F", "1a", 0.1149, 0.6022, 0.296], ["F", "1a", 0.2186, 0.4452, 0.0139], ["F", "1a", 0.154, 0.1328, 0.2919], ["F", "1a", 0.5691, 0.8795, 0.9138], ["F", "1a", 0.5938, 0.3318, 0.1966], ["F", "1a", 0.9627, 0.3489, 0.7319]], "relaxed_in": "r²SCAN+rVV10", "starting_structure": "a calculated one from the Alexandria database"}, "ground_state": {"method": "r²SCAN+rVV10", "program": "dft", "energy_above_hull_meV_per_atom": 127, "magnetic_order": "none"}, "notes_on_the_results": {"notes": ["The electrons' response keeps r²SCAN's own gap, which is about 3.9 eV on its k-mesh, though a mesh can miss the band edges. The cell is clamped, as above its acoustic resonances, so the part that a piezoelectric strain adds is left out.", "An assumed error of 0.06 eV/Å² in the force constants could change the largest r by about 0.77 pm/V.", "The product n³r is largest for about the same light and field as r.", "An assumed error of 0.06 eV/Å² in the force constants could change the r in the largest n³r over the permittivity by about 0.58 pm/V.", "The remaining notes are on the crystal's structure and ground state.", "The crystal's relaxation moved far from the starting structure."]}, "run_times": {"this_property": ["r²SCAN DFPT Raman tensors and χ⁽²⁾ with their ground state (9 atoms, 48 k-points, 120-point k-mesh for the density and further k-points of its own for the field's response): 2.9 min on 16 vCPUs (Intel Xeon).", "r²SCAN+rVV10 finite-difference Γ-point phonons with their ground state (9 atoms, 75 k-points): 1.9 min on 16 vCPUs (Intel Xeon).", "r²SCAN DFPT permittivity and Born charges with their ground state (9 atoms, 75 k-points, further k-points of its own for the field's response): 21 s on 16 vCPUs (Intel Xeon).", "Together these used 81 vCPU-minutes."]}}